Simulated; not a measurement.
{"formula": "Mg2ScNbO6", "space_group": "R3", "property": "piezoelectric response", "method": {"name": "r²SCAN, from the Berry phases and stresses of strained cells, the Born charges and the vibrations at Γ, at 0 K", "program": "dft", "known_error": "In our tests of r²SCAN on three crystals like wurtzite, d₃₃ was 2 to 20% from the measured one, and a soft crystal's coefficients, or those whose electrons' and atoms' parts largely cancel, can be much further off."}, "notes": ["The coefficients are the independent ones of one domain, in Voigt's notation, with x along a and y in the plane of a and b. e is for a held strain, and d for a free crystal. Both change sign in the inverted crystal.", "The remaining notes are on the crystal's structure and ground state.", "In a wide-gap oxide of Ti, V, Nb, Ta, Mo or W, the gap in r²SCAN is typically 0 to 15% below the measured edge of absorption, by our tests."], "structure": {"cell": {"a": 5.201, "c": 14.048}, "sites": [["Mg", "3a", 0, 0, 0], ["Mg", "3a", 0, 0, 0.4969], ["Sc", "3a", 0, 0, 0.7118], ["Nb", "3a", 0, 0, 0.2074], ["O", "9b", 0.0324, 0.3447, 0.2696], ["O", "9b", 0.0401, 0.6702, 0.7735]], "relaxed_in": "r²SCAN", "starting_structure": "a calculated one from the Alexandria database"}, "values": {"largest_longitudinal_e_C_per_m2": 1.13, "largest_longitudinal_d_pC_per_N": 7.0, "largest_shear_d_pC_per_N": 14.3, "size_of_hydrostatic_d_pC_per_N": 0.8, "largest_longitudinal_g_mV_m_per_N": 37.5, "largest_thickness_coupling_k2_percent": 2.5, "largest_shear_thickness_coupling_k2_percent": 8.0, "largest_clamped_film_e31f_C_per_m2": 1.18, "largest_harvesting_figure_GPa": 7.8, "e_C_per_m2": {"e11": -0.1, "e14": 0.19, "e15": 1.05, "e22": 0.47, "e31": -0.08, "e33": 0.45}, "d_pC_per_N": {"d11": -0.2, "d14": 2.8, "d15": 12.6, "d22": 3.4, "d31": -0.7, "d33": 2.1}, "elastic_constants_GPa": {"C11": 305, "C12": 127, "C13": 98.2, "C33": 270, "C44": 87.9, "C14": 9.4, "C15": -7.7}}, "ground_state": {"method": "r²SCAN", "program": "dft", "energy_above_hull_meV_per_atom": 21, "magnetic_order": "none"}, "notes_on_the_results": {"notes": ["The longitudinal e is largest in size along (x, y, z) = (0.06, 0.84, 0.54), at +1.13 C/m². Of that, −0.10 comes from the electrons with the atoms held, and +1.23 from the atoms' shifts.", "A plate's most nearly longitudinal thickness vibration has a coupling k² of up to 2.5%, with the plate's normal along (x, y, z) = (0.00, 0.82, 0.57). Along it, the static permittivity with the cell held is 19.5, and the stiffness against stretching is 276 GPa. A shear thickness vibration's k² is up to 8.0%, with the normal along (x, y, z) = (0.71, 0.71, 0.07). Its motion is along (x, y, z) = (−0.30, 0.15, 0.94), with an e of 1.14 C/m² in size and a stiffness at zero field of 85.4 GPa. The static permittivity along that normal is 19.5.", "In a film that its substrate holds in the plane, the transverse coefficient e₃₁,f, which is the charge on its faces for a stretch in the plane, is up to 1.18 C/m² in size, with the film's normal along (x, y, z) = (−0.59, −0.59, 0.54). With that normal, e₃₁,f is −1.18 C/m² for a stretch along (x, y, z) = (−0.10, 0.72, 0.68), against −0.48 for one across that. Of the −1.18, +0.11 comes from the electrons with the atoms held, and −1.29 from the atoms' shifts, to which the vibration at 241 cm⁻¹ (34% O, 34% Nb and 24% Sc, by kinetic energy) gives −0.64. The harvesting figure e₃₁,f²/ε is up to 7.8 GPa, with the normal along (x, y, z) = (−0.59, −0.59, 0.55), where the film's relative permittivity is 20.2.", "In size, the largest longitudinal d is 7.0 pC/N, along (x, y, z) = (0.00, 0.86, 0.50). The largest voltage coefficient g of a plate with electrodes on its faces, which is d over the free crystal's permittivity, both along its normal, is 37.5 mV m/N, along (x, y, z) = (0.00, 0.85, 0.52). The largest shear coefficient of any cut is 14.3 pC/N in size, with the field along a, and the shear in a plane that contains the field. The hydrostatic coefficient, which is the polarisation that an equal pressure on all sides gives, is 0.8 pC/N in size. For a field along the polar axis, in whichever sense gives the larger result, the least of the three principal strain coefficients is −0.7 pC/N. That is no further from zero than its error of 0.8 pC/N, so its sign isn't settled."]}, "run_times": {"this_property": ["r²SCAN DFPT Γ-point phonons, permittivity and Born charges with their ground state (10 atoms, 98 k-points, further k-points of its own for the field's response): 10 s on 16 vCPUs (AMD EPYC).", "r²SCAN single point with Berry-phase polarisation, 5 runs (10 atoms, 5×5×5 k-mesh): 6 to 12 s each on 4 vCPUs (AMD EPYC), summing to 50 s.", "Together these used 6.0 vCPU-minutes."]}}